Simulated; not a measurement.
{"material": "amorphous Ge₀.₇Ga₀.₃O₁.₈₅ on 4H-SiC", "family": "amorphous insulators on GaN and silicon carbide", "design": {"channel": "4H-SiC", "host": "Ge", "guest": "Ga", "share": 0.3, "nitrogen": 0}, "what": "one periodic stack of amorphous Ge₀.₇Ga₀.₃O₁.₈₅ and 4H-SiC(0001), with two interfaces", "formula": "Ga12C120Ge28H24O86Si120", "method": "Quenched from the melt with the learned potential PET-MAD, and partly relaxed in r²SCAN with the channel's inner planes held. The barriers use this stack's line-up, HSE06 edges for the channel, and dielectric-dependent PBE0 edges for the vibrating glass. The channel is two mirrored halves, whose backs are capped with hydrogen and face each other across a gap.", "check_against_measurements": {"summary": "Barriers for holes were compared with 18 photoemission values from three groups, mostly of simple oxides on GaN. A change of insulator within one group's values was 0.63 eV off, against 1.03 eV for predicting no change, but among the metal oxides alone it was hardly better than predicting no change. Barriers for electrons failed the same check (1.6 eV off, no better than no change), and oxynitrides, the interface's own dipole and the other properties are unchecked.", "properties": {"barrier for holes": {"bar": "missed, with an error in a change of 0.63 eV, where 0.5 was allowed and predicting no change gives 1.03", "least_change_taken_as_resolved": "0.65 eV"}}, "failed": {"barrier for electrons": "an error in a change of 1.63 eV, against a bar of 0.50 and 1.60 for predicting no change"}}, "known_limit": "Against 12 measured cases on GaN and SiC, ten of this method's conduction edges were within about 0.8 eV, as often high as low. MgO's was about 3 eV too low, and that of an oxide of Al and Ti 1.5 eV too high. So a change in the barrier for electrons between insulators was no better than predicting none.", "caveats": ["By our own rule, a cell is partly crystallised if its cations' strongest Bragg peak is over half a perfect crystal's. Glassy ones have 0.15 to 0.4 of it, and some lie between.", "The hybrid's gaps of these glasses can miss those of real films by about 2 eV either way. Silica's is 9.9 eV against a measured 8.9 (Afanas'ev and Stesmans, 2000), and MgO's barriers on GaN are 2.3 eV for holes and 0.1 for electrons, against a measured 1.2 and 2.8 (Supardan and colleagues, 2019)."], "quench_ps": 13.8, "partly_crystallised": false, "strongest_bragg_peak_of_the_cations": 0.183, "barriers_ev": {"electrons": 0.025, "holes": 2.971}, "r2scan_gap_at_one_k_point_ev": 0.661, "largest_force_left_ev_angstrom": 0.469, "structure_from_learned_potential": {"lattice_angstrom": [[9.228, 5.328, 0.0], [-9.228, 5.328, 0.0], [0.0, 0.0, 47.701]], "sites_fractional": [["Si", 0.0051, 0.51, 0.5764], ["Si", 0.1675, 0.8349, 0.5742], ["Si", 0.9951, 0.0026, 0.5771], ["Si", 0.169, 0.3365, 0.5754], ["Si", 0.3375, 0.6704, 0.5747], ["Si", 0.337, 0.1694, 0.5746], ["Si", 0.5032, 0.5062, 0.5751], ["Si", 0.6642, 0.8346, 0.5761], ["Si", 0.5022, 0.0077, 0.5744], ["Si", 0.6724, 0.3392, 0.5723], ["Si", 0.8349, 0.6704, 0.5749], ["Si", 0.8333, 0.1702, 0.5752], ["C", 0.1709, 0.6699, 0.5609], ["C", 0.3336, 0.0026, 0.5609], ["C", 0.1672, 0.1672, 0.5625], ["C", 0.3361, 0.5023, 0.5612], ["C", 0.502, 0.8392, 0.5614], ["C", 0.5021, 0.3384, 0.5611], ["C", 0.6685, 0.6705, 0.5614], ["C", 0.8309, 0.0011, 0.5618], ["C", 0.6691, 0.1711, 0.5602], ["C", 0.8378, 0.506, 0.5608], ["C", 0.9999, 0.8376, 0.5619], ["C", 0.0021, 0.339, 0.5624], ["Si", 0.1673, 0.6667, 0.522], ["Si", 0.3331, 0.0002, 0.5219], ["Si", 0.1663, 0.1662, 0.5227], ["Si", 0.3337, 0.5001, 0.5221], ["Si", 0.5005, 0.8347, 0.5222], ["Si", 0.4999, 0.3344, 0.5218], ["Si", 0.6671, 0.6675, 0.5221], ["Si", 0.8326, 0.9997, 0.5225], ["Si", 0.6672, 0.167, 0.5215], ["Si", 0.8346, 0.5012, 0.5218], ["Si", 0.9996, 0.8344, 0.5224], ["Si", 0.0004, 0.3348, 0.5227], ["C", 0.1667, 0.5, 0.5086], ["C", 0.3333, 0.8333, 0.5086], ["C", 0.1667, 1.0, 0.5086], ["C", 0.3333, 0.3333, 0.5086], ["C", 0.5, 0.6667, 0.5086], ["C", 0.5, 0.1667, 0.5086], ["C", 0.6667, 0.5, 0.5086], ["C", 0.8333, 0.8333, 0.5086], ["C", 0.6667, 1.0, 0.5086], ["C", 0.8333, 0.3333, 0.5086], ["C", 0.0, 0.6667, 0.5086], ["C", 0.0, 0.1667, 0.5086], ["Si", 0.1667, 0.5, 0.4689], ["Si", 0.3333, 0.8333, 0.4689], ["Si", 0.1667, 1.0, 0.4689], ["Si", 0.3333, 0.3333, 0.4689], ["Si", 0.5, 0.6667, 0.4689], ["Si", 0.5, 0.1667, 0.4689], ["Si", 0.6667, 0.5, 0.4689], ["Si", 0.8333, 0.8333, 0.4689], ["Si", 0.6667, 1.0, 0.4689], ["Si", 0.8333, 0.3333, 0.4689], ["Si", 0.0, 0.6667, 0.4689], ["Si", 0.0, 0.1667, 0.4689], ["C", 0.1667, 0.6667, 0.4557], ["C", 0.3333, 0.0, 0.4557], ["C", 0.1667, 0.1667, 0.4557], ["C", 0.3333, 0.5, 0.4557], ["C", 0.5, 0.8333, 0.4557], ["C", 0.5, 0.3333, 0.4557], ["C", 0.6667, 0.6667, 0.4557], ["C", 0.8333, 0.0, 0.4557], ["C", 0.6667, 0.1667, 0.4557], ["C", 0.8333, 0.5, 0.4557], ["C", 0.0, 0.8333, 0.4557], ["C", 0.0, 0.3333, 0.4557], ["Si", 0.1667, 0.6667, 0.4161], ["Si", 0.3333, 0.0, 0.4161], ["Si", 0.1667, 0.1667, 0.4161], ["Si", 0.3333, 0.5, 0.4161], ["Si", 0.5, 0.8333, 0.4161], ["Si", 0.5, 0.3333, 0.4161], ["Si", 0.6667, 0.6667, 0.4161], ["Si", 0.8333, 0.0, 0.4161], ["Si", 0.6667, 0.1667, 0.4161], ["Si", 0.8333, 0.5, 0.4161], ["Si", 0.0, 0.8333, 0.4161], ["Si", 0.0, 0.3333, 0.4161], ["C", 1.0, 0.5, 0.4031], ["C", 0.1667, 0.8333, 0.4031], ["C", 0.0, 0.0, 0.4031], ["C", 0.1667, 0.3333, 0.4031], ["C", 0.3333, 0.6667, 0.4031], ["C", 0.3333, 0.1667, 0.4031], ["C", 0.5, 0.5, 0.4031], ["C", 0.6667, 0.8333, 0.4031], ["C", 0.5, 1.0, 0.4031], ["C", 0.6667, 0.3333, 0.4031], ["C", 0.8333, 0.6667, 0.4031], ["C", 0.8333, 0.1667, 0.4031], ["Si", 1.0, 0.5, 0.3634], ["Si", 0.1667, 0.8333, 0.3634], ["Si", 0.0, 0.0, 0.3634], ["Si", 0.1667, 0.3333, 0.3634], ["Si", 0.3333, 0.6667, 0.3634], ["Si", 0.3333, 0.1667, 0.3634], ["Si", 0.5, 0.5, 0.3634], ["Si", 0.6667, 0.8333, 0.3634], ["Si", 0.5, 1.0, 0.3634], ["Si", 0.6667, 0.3333, 0.3634], ["Si", 0.8333, 0.6667, 0.3634], ["Si", 0.8333, 0.1667, 0.3634], ["C", 0.1667, 0.6667, 0.3501], ["C", 0.3333, 0.0, 0.3501], ["C", 0.1667, 0.1667, 0.3501], ["C", 0.3333, 0.5, 0.3501], ["C", 0.5, 0.8333, 0.3501], ["C", 0.5, 0.3333, 0.3501], ["C", 0.6667, 0.6667, 0.3501], ["C", 0.8333, 0.0, 0.3501], ["C", 0.6667, 0.1667, 0.3501], ["C", 0.8333, 0.5, 0.3501], ["C", 0.0, 0.8333, 0.3501], ["C", 0.0, 0.3333, 0.3501], ["H", 0.1667, 0.6667, 0.3277], ["H", 0.3333, 0.0, 0.3277], ["H", 0.1667, 0.1667, 0.3277], ["H", 0.3333, 0.5, 0.3277], ["H", 0.5, 0.8333, 0.3277], ["H", 0.5, 0.3333, 0.3277], ["H", 0.6667, 0.6667, 0.3277], ["H", 0.8333, 0.0, 0.3277], ["H", 0.6667, 0.1667, 0.3277], ["H", 0.8333, 0.5, 0.3277], ["H", 0.0, 0.8333, 0.3277], ["H", 0.0, 0.3333, 0.3277], ["Si", 0.002, 0.4938, 0.9974], ["Si", 0.1669, 0.8295, 0.0023], ["Si", 0.9985, 0.9966, 0.0008], ["Si", 0.1646, 0.3264, 0.9986], ["Si", 0.3355, 0.671, 0.9995], ["Si", 0.329, 0.1624, 0.9998], ["Si", 0.4968, 0.4999, 0.0001], ["Si", 0.6684, 0.8322, 0.0001], ["Si", 0.5005, 0.0007, 0.0015], ["Si", 0.6658, 0.3359, 0.9991], ["Si", 0.833, 0.6623, 0.002], ["Si", 0.8307, 0.1614, 0.9983], ["C", 0.1653, 0.6612, 0.0131], ["C", 0.3329, 0.9992, 0.0139], ["C", 0.1651, 0.1638, 0.0135], ["C", 0.3295, 0.4991, 0.012], ["C", 0.5016, 0.8335, 0.0137], ["C", 0.4973, 0.3317, 0.0125], ["C", 0.6661, 0.6639, 0.0134], ["C", 0.8332, 0.9987, 0.0134], ["C", 0.6675, 0.1692, 0.0124], ["C", 0.8357, 0.4968, 0.0127], ["C", 0.9985, 0.8302, 0.0141], ["C", 0.9989, 0.3285, 0.0117], ["Si", 0.1661, 0.6648, 0.0526], ["Si", 0.3334, 0.0003, 0.0531], ["Si", 0.1663, 0.1665, 0.0528], ["Si", 0.3322, 0.4998, 0.0522], ["Si", 0.5002, 0.8332, 0.0529], ["Si", 0.4995, 0.3329, 0.0524], ["Si", 0.6664, 0.6663, 0.0529], ["Si", 0.8334, 0.0002, 0.0527], ["Si", 0.6673, 0.1676, 0.0523], ["Si", 0.8342, 0.499, 0.0526], ["Si", 0.9995, 0.8329, 0.0534], ["Si", 0.9999, 0.3325, 0.0519], ["C", 0.1667, 0.5, 0.0659], ["C", 0.3333, 0.8333, 0.0659], ["C", 0.1667, 1.0, 0.0659], ["C", 0.3333, 0.3333, 0.0659], ["C", 0.5, 0.6667, 0.0659], ["C", 0.5, 0.1667, 0.0659], ["C", 0.6667, 0.5, 0.0659], ["C", 0.8333, 0.8333, 0.0659], ["C", 0.6667, 1.0, 0.0659], ["C", 0.8333, 0.3333, 0.0659], ["C", 0.0, 0.6667, 0.0659], ["C", 0.0, 0.1667, 0.0659], ["Si", 0.1667, 0.5, 0.1056], ["Si", 0.3333, 0.8333, 0.1056], ["Si", 0.1667, 1.0, 0.1056], ["Si", 0.3333, 0.3333, 0.1056], ["Si", 0.5, 0.6667, 0.1056], ["Si", 0.5, 0.1667, 0.1056], ["Si", 0.6667, 0.5, 0.1056], ["Si", 0.8333, 0.8333, 0.1056], ["Si", 0.6667, 1.0, 0.1056], ["Si", 0.8333, 0.3333, 0.1056], ["Si", 0.0, 0.6667, 0.1056], ["Si", 0.0, 0.1667, 0.1056], ["C", 0.1667, 0.6667, 0.1188], ["C", 0.3333, 0.0, 0.1188], ["C", 0.1667, 0.1667, 0.1188], ["C", 0.3333, 0.5, 0.1188], ["C", 0.5, 0.8333, 0.1188], ["C", 0.5, 0.3333, 0.1188], ["C", 0.6667, 0.6667, 0.1188], ["C", 0.8333, 0.0, 0.1188], ["C", 0.6667, 0.1667, 0.1188], ["C", 0.8333, 0.5, 0.1188], ["C", 0.0, 0.8333, 0.1188], ["C", 0.0, 0.3333, 0.1188], ["Si", 0.1667, 0.6667, 0.1584], ["Si", 0.3333, 0.0, 0.1584], ["Si", 0.1667, 0.1667, 0.1584], ["Si", 0.3333, 0.5, 0.1584], ["Si", 0.5, 0.8333, 0.1584], ["Si", 0.5, 0.3333, 0.1584], ["Si", 0.6667, 0.6667, 0.1584], ["Si", 0.8333, 0.0, 0.1584], ["Si", 0.6667, 0.1667, 0.1584], ["Si", 0.8333, 0.5, 0.1584], ["Si", 0.0, 0.8333, 0.1584], ["Si", 0.0, 0.3333, 0.1584], ["C", 1.0, 0.5, 0.1714], ["C", 0.1667, 0.8333, 0.1714], ["C", 0.0, 0.0, 0.1714], ["C", 0.1667, 0.3333, 0.1714], ["C", 0.3333, 0.6667, 0.1714], ["C", 0.3333, 0.1667, 0.1714], ["C", 0.5, 0.5, 0.1714], ["C", 0.6667, 0.8333, 0.1714], ["C", 0.5, 1.0, 0.1714], ["C", 0.6667, 0.3333, 0.1714], ["C", 0.8333, 0.6667, 0.1714], ["C", 0.8333, 0.1667, 0.1714], ["Si", 1.0, 0.5, 0.2111], ["Si", 0.1667, 0.8333, 0.2111], ["Si", 0.0, 0.0, 0.2111], ["Si", 0.1667, 0.3333, 0.2111], ["Si", 0.3333, 0.6667, 0.2111], ["Si", 0.3333, 0.1667, 0.2111], ["Si", 0.5, 0.5, 0.2111], ["Si", 0.6667, 0.8333, 0.2111], ["Si", 0.5, 1.0, 0.2111], ["Si", 0.6667, 0.3333, 0.2111], ["Si", 0.8333, 0.6667, 0.2111], ["Si", 0.8333, 0.1667, 0.2111], ["C", 0.1667, 0.6667, 0.2244], ["C", 0.3333, 0.0, 0.2244], ["C", 0.1667, 0.1667, 0.2244], ["C", 0.3333, 0.5, 0.2244], ["C", 0.5, 0.8333, 0.2244], ["C", 0.5, 0.3333, 0.2244], ["C", 0.6667, 0.6667, 0.2244], ["C", 0.8333, 0.0, 0.2244], ["C", 0.6667, 0.1667, 0.2244], ["C", 0.8333, 0.5, 0.2244], ["C", 0.0, 0.8333, 0.2244], ["C", 0.0, 0.3333, 0.2244], ["H", 0.1667, 0.6667, 0.2468], ["H", 0.3333, 0.0, 0.2468], ["H", 0.1667, 0.1667, 0.2468], ["H", 0.3333, 0.5, 0.2468], ["H", 0.5, 0.8333, 0.2468], ["H", 0.5, 0.3333, 0.2468], ["H", 0.6667, 0.6667, 0.2468], ["H", 0.8333, 0.0, 0.2468], ["H", 0.6667, 0.1667, 0.2468], ["H", 0.8333, 0.5, 0.2468], ["H", 0.0, 0.8333, 0.2468], ["H", 0.0, 0.3333, 0.2468], ["Ga", 0.7444, 0.9872, 0.9427], ["Ga", 0.2754, 0.1847, 0.7117], ["O", 0.2293, 0.3135, 0.6985], ["O", 0.5174, 0.5244, 0.6099], ["O", 0.2998, 0.8858, 0.9219], ["O", 0.5943, 0.7868, 0.7116], ["O", 0.9387, 0.8925, 0.8662], ["O", 0.1901, 0.5924, 0.7643], ["O", 0.4996, 0.0034, 0.9673], ["O", 0.53, 0.1601, 0.7538], ["Ge", 0.3119, 0.5682, 0.7882], ["Ge", 0.7657, 0.4172, 0.8263], ["O", 0.9496, 0.5168, 0.8104], ["Ge", 0.749, 0.5083, 0.9422], ["O", 0.8487, 0.8851, 0.6905], ["O", 0.0689, 0.4452, 0.6807], ["Ge", 0.4011, 0.8544, 0.9456], ["O", 0.3439, 0.6939, 0.9651], ["O", 0.6731, 0.3425, 0.6065], ["O", 0.0706, 0.3873, 0.8507], ["O", 0.0336, 0.1977, 0.656], ["Ga", 0.7739, 0.0056, 0.6991], ["O", 0.558, 0.902, 0.9223], ["O", 0.002, 0.9842, 0.9664], ["O", 0.6646, 0.2714, 0.8044], ["O", 0.6319, 0.6491, 0.6573], ["O", 0.547, 0.1275, 0.6566], ["Ge", 0.1892, 0.9522, 0.7992], ["O", 0.8272, 0.0841, 0.8538], ["O", 0.6725, 0.8313, 0.9664], ["O", 0.4574, 0.7774, 0.6575], ["Ge", 0.0541, 0.2764, 0.6901], ["O", 0.8766, 0.5677, 0.6541], ["O", 0.4467, 0.1945, 0.7057], ["O", 0.1923, 0.9056, 0.8773], ["O", 0.1656, 0.824, 0.9684], ["O", 0.838, 0.666, 0.6092], ["Ga", 0.8993, 0.2703, 0.869], ["O", 0.1721, 0.3366, 0.6088], ["O", 0.1303, 0.098, 0.9146], ["O", 0.3715, 0.7804, 0.8743], ["Ge", 0.0356, 0.6941, 0.6319], ["O", 0.4235, 0.3017, 0.789], ["O", 0.725, 0.0058, 0.6597], ["O", 0.8846, 0.5604, 0.7531], ["O", 0.9251, 0.1675, 0.7138], ["Ge", 0.2211, 0.766, 0.8928], ["O", 0.7552, 0.8191, 0.8179], ["O", 0.7778, 0.3597, 0.6987], ["Ge", 0.0896, 0.5389, 0.8349], ["O", 0.1732, 0.692, 0.6571], ["O", 0.6482, 0.8188, 0.6103], ["O", 0.3148, 0.1541, 0.9655], ["Ge", 0.6928, 0.7185, 0.6923], ["O", 0.3008, 0.6184, 0.7065], ["O", 0.6522, 0.5566, 0.92], ["O", 0.1641, 0.309, 0.9641], ["O", 0.0494, 0.6955, 0.7063], ["Ge", 0.0475, 0.8084, 0.8554], ["Ga", 0.6062, 0.2906, 0.6834], ["Ga", 0.0661, 0.933, 0.7412], ["O", 0.426, 0.618, 0.9125], ["O", 0.8255, 0.9742, 0.9105], ["Ga", 0.0199, 0.8323, 0.9519], ["O", 0.1984, 0.3719, 0.7871], ["O", 0.5067, 0.0351, 0.6078], ["O", 0.6643, 0.5883, 0.7753], ["Ge", 0.4997, 0.1874, 0.7873], ["O", 0.1624, 0.8282, 0.6076], ["O", 0.4423, 0.6273, 0.7598], ["Ge", 0.4254, 0.7229, 0.7321], ["O", 0.1961, 0.1412, 0.7489], ["O", 0.6677, 0.3578, 0.9648], ["O", 0.3552, 0.6707, 0.608], ["O", 0.8463, 0.6623, 0.9666], ["O", 0.3612, 0.1795, 0.6088], ["O", 0.8242, 0.1667, 0.6086], ["Ge", 0.241, 0.2399, 0.782], ["Ga", 0.4661, 0.0334, 0.7246], ["O", 0.7889, 0.3511, 0.8577], ["Ge", 0.7795, 0.9079, 0.8495], ["Ga", 0.0513, 0.63, 0.7714], ["Ge", 0.5326, 0.9613, 0.6684], ["O", 0.8774, 0.8357, 0.748], ["O", 0.9663, 0.7962, 0.9162], ["Ge", 0.1607, 0.84, 0.6837], ["O", 0.456, 0.5854, 0.8135], ["O", 0.1355, 0.8482, 0.7678], ["Ga", 0.8745, 0.0684, 0.6332], ["O", 0.0109, 0.5379, 0.6096], ["O", 0.6364, 0.7809, 0.8703], ["Ge", 0.5091, 0.7763, 0.8929], ["O", 0.3723, 0.0264, 0.8059], ["O", 0.4152, 0.8687, 0.7443], ["O", 0.857, 0.4938, 0.9178], ["O", 0.6147, 0.0398, 0.7019], ["Ge", 0.4784, 0.5113, 0.93], ["O", 0.9769, 0.0065, 0.6106], ["O", 0.1534, 0.6042, 0.9126], ["O", 0.2482, 0.6413, 0.8169], ["Ge", 0.6339, 0.6297, 0.8089], ["Ge", 0.241, 0.2947, 0.6405], ["Ge", 0.4937, 0.6694, 0.6305], ["Ge", 0.2241, 0.2126, 0.9425], ["Ge", 0.5223, 0.1981, 0.6248], ["O", 0.0684, 0.85, 0.6544], ["Ge", 0.9951, 0.4559, 0.9253], ["O", 0.9451, 0.2954, 0.9076], ["O", 0.5622, 0.3572, 0.6506], ["O", 0.1345, 0.082, 0.8021], ["Ge", 0.2586, 0.6018, 0.6713], ["O", 0.3543, 0.917, 0.6883], ["O", 0.1586, 0.9811, 0.7072], ["Ga", 0.9357, 0.5216, 0.6885], ["O", 0.333, 0.5142, 0.6512], ["O", 0.7, 0.5881, 0.7138], ["O", 0.7047, 0.5422, 0.831], ["O", 0.0572, 0.8122, 0.8197], ["Ga", 0.702, 0.5378, 0.6362], ["O", 0.8223, 0.1482, 0.9644], ["O", 0.4958, 0.5096, 0.9664], ["O", 0.0025, 0.4813, 0.9631], ["Ge", 0.9693, 0.9508, 0.9038], ["O", 0.0593, 0.647, 0.8625], ["O", 0.3558, 0.3376, 0.9201], ["Ge", 0.7851, 0.6459, 0.7477]]}, "structure_after_r2scan": {"lattice_angstrom": [[9.228, 5.328, 0.0], [-9.228, 5.328, 0.0], [0.0, 0.0, 47.701]], "sites_fractional": [["Si", 0.0029, 0.5065, 0.5754], ["Si", 0.166, 0.8321, 0.5743], ["Si", 0.9941, 0.9987, 0.5762], ["Si", 0.1659, 0.3344, 0.5723], ["Si", 0.3371, 0.6679, 0.5747], ["Si", 0.3331, 0.1685, 0.5752], ["Si", 0.5023, 0.5036, 0.5742], ["Si", 0.6645, 0.8338, 0.5738], ["Si", 0.4992, 0.0068, 0.5745], ["Si", 0.6699, 0.3374, 0.5729], ["Si", 0.8347, 0.6681, 0.5747], ["Si", 0.8318, 0.1678, 0.5749], ["C", 0.1705, 0.6677, 0.5612], ["C", 0.3312, 0.002, 0.5615], ["C", 0.1651, 0.1653, 0.5624], ["C", 0.3349, 0.5004, 0.5609], ["C", 0.5004, 0.838, 0.5618], ["C", 0.4999, 0.3355, 0.5616], ["C", 0.6677, 0.6688, 0.5614], ["C", 0.8309, 0.0, 0.5613], ["C", 0.6674, 0.1699, 0.5609], ["C", 0.835, 0.503, 0.561], ["C", 0.9992, 0.8351, 0.5619], ["C", 0.9989, 0.3362, 0.5618], ["Si", 0.1676, 0.6665, 0.5219], ["Si", 0.3327, 0.0003, 0.5219], ["Si", 0.1663, 0.1654, 0.5221], ["Si", 0.3338, 0.5002, 0.5215], ["Si", 0.5, 0.8347, 0.5219], ["Si", 0.4996, 0.3337, 0.5218], ["Si", 0.6673, 0.6671, 0.5217], ["Si", 0.8326, 0.9995, 0.5219], ["Si", 0.667, 0.167, 0.5216], ["Si", 0.834, 0.5006, 0.5217], ["Si", 0.9995, 0.8337, 0.5222], ["Si", 0.9993, 0.3342, 0.522], ["C", 0.1667, 0.5, 0.5086], ["C", 0.3333, 0.8333, 0.5086], ["C", 0.1667, 1.0, 0.5086], ["C", 0.3333, 0.3333, 0.5086], ["C", 0.5, 0.6667, 0.5086], ["C", 0.5, 0.1667, 0.5086], ["C", 0.6667, 0.5, 0.5086], ["C", 0.8333, 0.8333, 0.5086], ["C", 0.6667, 1.0, 0.5086], ["C", 0.8333, 0.3333, 0.5086], ["C", 0.0, 0.6667, 0.5086], ["C", 0.0, 0.1667, 0.5086], ["Si", 0.1667, 0.5, 0.4689], ["Si", 0.3333, 0.8333, 0.4689], ["Si", 0.1667, 1.0, 0.4689], ["Si", 0.3333, 0.3333, 0.4689], ["Si", 0.5, 0.6667, 0.4689], ["Si", 0.5, 0.1667, 0.4689], ["Si", 0.6667, 0.5, 0.4689], ["Si", 0.8333, 0.8333, 0.4689], ["Si", 0.6667, 1.0, 0.4689], ["Si", 0.8333, 0.3333, 0.4689], ["Si", 0.0, 0.6667, 0.4689], ["Si", 0.0, 0.1667, 0.4689], ["C", 0.1667, 0.6667, 0.4557], ["C", 0.3333, 0.0, 0.4557], ["C", 0.1667, 0.1667, 0.4557], ["C", 0.3333, 0.5, 0.4557], ["C", 0.5, 0.8333, 0.4557], ["C", 0.5, 0.3333, 0.4557], ["C", 0.6667, 0.6667, 0.4557], ["C", 0.8333, 0.0, 0.4557], ["C", 0.6667, 0.1667, 0.4557], ["C", 0.8333, 0.5, 0.4557], ["C", 0.0, 0.8333, 0.4557], ["C", 0.0, 0.3333, 0.4557], ["Si", 0.1667, 0.6667, 0.4161], ["Si", 0.3333, 0.0, 0.4161], ["Si", 0.1667, 0.1667, 0.4161], ["Si", 0.3333, 0.5, 0.4161], ["Si", 0.5, 0.8333, 0.4161], ["Si", 0.5, 0.3333, 0.4161], ["Si", 0.6667, 0.6667, 0.4161], ["Si", 0.8333, 0.0, 0.4161], ["Si", 0.6667, 0.1667, 0.4161], ["Si", 0.8333, 0.5, 0.4161], ["Si", 0.0, 0.8333, 0.4161], ["Si", 0.0, 0.3333, 0.4161], ["C", 1.0, 0.5, 0.4031], ["C", 0.1667, 0.8333, 0.4031], ["C", 0.0, 0.0, 0.4031], ["C", 0.1667, 0.3333, 0.4031], ["C", 0.3333, 0.6667, 0.4031], ["C", 0.3333, 0.1667, 0.4031], ["C", 0.5, 0.5, 0.4031], ["C", 0.6667, 0.8333, 0.4031], ["C", 0.5, 1.0, 0.4031], ["C", 0.6667, 0.3333, 0.4031], ["C", 0.8333, 0.6667, 0.4031], ["C", 0.8333, 0.1667, 0.4031], ["Si", 1.0, 0.5, 0.3634], ["Si", 0.1667, 0.8333, 0.3634], ["Si", 0.0, 0.0, 0.3634], ["Si", 0.1667, 0.3333, 0.3634], ["Si", 0.3333, 0.6667, 0.3634], ["Si", 0.3333, 0.1667, 0.3634], ["Si", 0.5, 0.5, 0.3634], ["Si", 0.6667, 0.8333, 0.3634], ["Si", 0.5, 1.0, 0.3634], ["Si", 0.6667, 0.3333, 0.3634], ["Si", 0.8333, 0.6667, 0.3634], ["Si", 0.8333, 0.1667, 0.3634], ["C", 0.1667, 0.6667, 0.3501], ["C", 0.3333, 0.0, 0.3501], ["C", 0.1667, 0.1667, 0.3501], ["C", 0.3333, 0.5, 0.3501], ["C", 0.5, 0.8333, 0.3501], ["C", 0.5, 0.3333, 0.3501], ["C", 0.6667, 0.6667, 0.3501], ["C", 0.8333, 0.0, 0.3501], ["C", 0.6667, 0.1667, 0.3501], ["C", 0.8333, 0.5, 0.3501], ["C", 0.0, 0.8333, 0.3501], ["C", 0.0, 0.3333, 0.3501], ["H", 0.1667, 0.6667, 0.3277], ["H", 0.3333, 0.0, 0.3277], ["H", 0.1667, 0.1667, 0.3277], ["H", 0.3333, 0.5, 0.3277], ["H", 0.5, 0.8333, 0.3277], ["H", 0.5, 0.3333, 0.3277], ["H", 0.6667, 0.6667, 0.3277], ["H", 0.8333, 0.0, 0.3277], ["H", 0.6667, 0.1667, 0.3277], ["H", 0.8333, 0.5, 0.3277], ["H", 0.0, 0.8333, 0.3277], ["H", 0.0, 0.3333, 0.3277], ["Si", 0.0023, 0.4941, 0.998], ["Si", 0.1673, 0.8293, 0.0022], ["Si", 0.9985, 0.9965, 0.0007], ["Si", 0.1645, 0.3264, 0.9987], ["Si", 0.3357, 0.6708, 0.9996], ["Si", 0.3291, 0.1622, 0.9998], ["Si", 0.497, 0.4995, 0.0001], ["Si", 0.6683, 0.8316, 0.0001], ["Si", 0.5006, 0.0005, 0.0016], ["Si", 0.6658, 0.3351, 0.9994], ["Si", 0.8325, 0.6616, 0.002], ["Si", 0.8307, 0.1612, 0.9985], ["C", 0.1657, 0.6615, 0.0132], ["C", 0.3329, 0.999, 0.0138], ["C", 0.165, 0.1635, 0.0135], ["C", 0.3298, 0.4989, 0.0119], ["C", 0.502, 0.8334, 0.0137], ["C", 0.4973, 0.3314, 0.0124], ["C", 0.6659, 0.6634, 0.0133], ["C", 0.8334, 0.9984, 0.0134], ["C", 0.6675, 0.1688, 0.0124], ["C", 0.8356, 0.4966, 0.0128], ["C", 0.9985, 0.8299, 0.0139], ["C", 0.999, 0.3283, 0.0117], ["Si", 0.1662, 0.6648, 0.0527], ["Si", 0.3333, 0.0002, 0.0531], ["Si", 0.1662, 0.1663, 0.0528], ["Si", 0.3321, 0.4997, 0.0522], ["Si", 0.5003, 0.8331, 0.0529], ["Si", 0.4993, 0.3327, 0.0524], ["Si", 0.6664, 0.6662, 0.0529], ["Si", 0.8334, 0.0001, 0.0527], ["Si", 0.6672, 0.1675, 0.0524], ["Si", 0.8341, 0.499, 0.0526], ["Si", 0.9995, 0.8328, 0.0533], ["Si", 0.9998, 0.3323, 0.052], ["C", 0.1667, 0.5, 0.0659], ["C", 0.3333, 0.8333, 0.0659], ["C", 0.1667, 1.0, 0.0659], ["C", 0.3333, 0.3333, 0.0659], ["C", 0.5, 0.6667, 0.0659], ["C", 0.5, 0.1667, 0.0659], ["C", 0.6667, 0.5, 0.0659], ["C", 0.8333, 0.8333, 0.0659], ["C", 0.6667, 1.0, 0.0659], ["C", 0.8333, 0.3333, 0.0659], ["C", 0.0, 0.6667, 0.0659], ["C", 0.0, 0.1667, 0.0659], ["Si", 0.1667, 0.5, 0.1056], ["Si", 0.3333, 0.8333, 0.1056], ["Si", 0.1667, 1.0, 0.1056], ["Si", 0.3333, 0.3333, 0.1056], ["Si", 0.5, 0.6667, 0.1056], ["Si", 0.5, 0.1667, 0.1056], ["Si", 0.6667, 0.5, 0.1056], ["Si", 0.8333, 0.8333, 0.1056], ["Si", 0.6667, 1.0, 0.1056], ["Si", 0.8333, 0.3333, 0.1056], ["Si", 0.0, 0.6667, 0.1056], ["Si", 0.0, 0.1667, 0.1056], ["C", 0.1667, 0.6667, 0.1188], ["C", 0.3333, 0.0, 0.1188], ["C", 0.1667, 0.1667, 0.1188], ["C", 0.3333, 0.5, 0.1188], ["C", 0.5, 0.8333, 0.1188], ["C", 0.5, 0.3333, 0.1188], ["C", 0.6667, 0.6667, 0.1188], ["C", 0.8333, 0.0, 0.1188], ["C", 0.6667, 0.1667, 0.1188], ["C", 0.8333, 0.5, 0.1188], ["C", 0.0, 0.8333, 0.1188], ["C", 0.0, 0.3333, 0.1188], ["Si", 0.1667, 0.6667, 0.1584], ["Si", 0.3333, 0.0, 0.1584], ["Si", 0.1667, 0.1667, 0.1584], ["Si", 0.3333, 0.5, 0.1584], ["Si", 0.5, 0.8333, 0.1584], ["Si", 0.5, 0.3333, 0.1584], ["Si", 0.6667, 0.6667, 0.1584], ["Si", 0.8333, 0.0, 0.1584], ["Si", 0.6667, 0.1667, 0.1584], ["Si", 0.8333, 0.5, 0.1584], ["Si", 0.0, 0.8333, 0.1584], ["Si", 0.0, 0.3333, 0.1584], ["C", 1.0, 0.5, 0.1714], ["C", 0.1667, 0.8333, 0.1714], ["C", 0.0, 0.0, 0.1714], ["C", 0.1667, 0.3333, 0.1714], ["C", 0.3333, 0.6667, 0.1714], ["C", 0.3333, 0.1667, 0.1714], ["C", 0.5, 0.5, 0.1714], ["C", 0.6667, 0.8333, 0.1714], ["C", 0.5, 1.0, 0.1714], ["C", 0.6667, 0.3333, 0.1714], ["C", 0.8333, 0.6667, 0.1714], ["C", 0.8333, 0.1667, 0.1714], ["Si", 1.0, 0.5, 0.2111], ["Si", 0.1667, 0.8333, 0.2111], ["Si", 0.0, 0.0, 0.2111], ["Si", 0.1667, 0.3333, 0.2111], ["Si", 0.3333, 0.6667, 0.2111], ["Si", 0.3333, 0.1667, 0.2111], ["Si", 0.5, 0.5, 0.2111], ["Si", 0.6667, 0.8333, 0.2111], ["Si", 0.5, 1.0, 0.2111], ["Si", 0.6667, 0.3333, 0.2111], ["Si", 0.8333, 0.6667, 0.2111], ["Si", 0.8333, 0.1667, 0.2111], ["C", 0.1667, 0.6667, 0.2244], ["C", 0.3333, 0.0, 0.2244], ["C", 0.1667, 0.1667, 0.2244], ["C", 0.3333, 0.5, 0.2244], ["C", 0.5, 0.8333, 0.2244], ["C", 0.5, 0.3333, 0.2244], ["C", 0.6667, 0.6667, 0.2244], ["C", 0.8333, 0.0, 0.2244], ["C", 0.6667, 0.1667, 0.2244], ["C", 0.8333, 0.5, 0.2244], ["C", 0.0, 0.8333, 0.2244], ["C", 0.0, 0.3333, 0.2244], ["H", 0.1667, 0.6667, 0.2468], ["H", 0.3333, 0.0, 0.2468], ["H", 0.1667, 0.1667, 0.2468], ["H", 0.3333, 0.5, 0.2468], ["H", 0.5, 0.8333, 0.2468], ["H", 0.5, 0.3333, 0.2468], ["H", 0.6667, 0.6667, 0.2468], ["H", 0.8333, 0.0, 0.2468], ["H", 0.6667, 0.1667, 0.2468], ["H", 0.8333, 0.5, 0.2468], ["H", 0.0, 0.8333, 0.2468], ["H", 0.0, 0.3333, 0.2468], ["Ga", 0.7455, 0.9862, 0.9432], ["Ga", 0.285, 0.1635, 0.713], ["O", 0.2509, 0.3023, 0.7001], ["O", 0.5187, 0.5227, 0.6096], ["O", 0.3055, 0.8914, 0.9218], ["O", 0.5976, 0.7817, 0.7116], ["O", 0.9404, 0.8921, 0.8663], ["O", 0.1878, 0.5781, 0.7645], ["O", 0.501, 0.0037, 0.9674], ["O", 0.5988, 0.152, 0.7594], ["Ge", 0.3163, 0.5617, 0.7883], ["Ge", 0.7729, 0.4215, 0.829], ["O", 0.9527, 0.5115, 0.8106], ["Ge", 0.7504, 0.5053, 0.9425], ["O", 0.8461, 0.8698, 0.6877], ["O", 0.0764, 0.4277, 0.681], ["Ge", 0.4016, 0.8549, 0.946], ["O", 0.3455, 0.6941, 0.9651], ["O", 0.6635, 0.3409, 0.6079], ["O", 0.0811, 0.388, 0.851], ["O", 0.066, 0.1892, 0.6577], ["Ga", 0.7768, 0.9931, 0.6969], ["O", 0.5595, 0.9015, 0.9226], ["O", 0.0022, 0.9841, 0.9662], ["O", 0.6517, 0.2625, 0.8125], ["O", 0.6278, 0.6388, 0.6563], ["O", 0.5574, 0.1265, 0.6566], ["Ge", 0.1949, 0.943, 0.7983], ["O", 0.8374, 0.0879, 0.8541], ["O", 0.6745, 0.8299, 0.9664], ["O", 0.454, 0.7561, 0.6579], ["Ge", 0.0762, 0.2688, 0.6929], ["O", 0.8675, 0.5476, 0.6536], ["O", 0.4645, 0.1845, 0.7108], ["O", 0.1957, 0.9079, 0.8771], ["O", 0.1666, 0.8234, 0.9682], ["O", 0.8368, 0.6598, 0.6096], ["Ga", 0.9119, 0.2733, 0.8703], ["O", 0.1581, 0.3368, 0.6065], ["O", 0.1297, 0.1012, 0.9141], ["O", 0.3744, 0.781, 0.8745], ["Ge", 0.0243, 0.6798, 0.6304], ["O", 0.4382, 0.2866, 0.7808], ["O", 0.7146, 0.9862, 0.6583], ["O", 0.8827, 0.5475, 0.7522], ["O", 0.9327, 0.1502, 0.7125], ["Ge", 0.2263, 0.7705, 0.8932], ["O", 0.7565, 0.8214, 0.8178], ["O", 0.78, 0.3466, 0.699], ["Ge", 0.096, 0.5386, 0.8355], ["O", 0.1639, 0.6686, 0.656], ["O", 0.6593, 0.8259, 0.6098], ["O", 0.314, 0.1531, 0.9654], ["Ge", 0.6892, 0.7059, 0.6921], ["O", 0.3082, 0.6015, 0.7067], ["O", 0.6531, 0.5518, 0.9199], ["O", 0.1631, 0.3082, 0.9641], ["O", 0.0532, 0.6809, 0.7054], ["Ge", 0.0501, 0.8085, 0.8556], ["Ga", 0.6084, 0.2811, 0.6839], ["Ga", 0.068, 0.9102, 0.7397], ["O", 0.4305, 0.6178, 0.9122], ["O", 0.8241, 0.9696, 0.9107], ["Ga", 0.0193, 0.8309, 0.9524], ["O", 0.2148, 0.3654, 0.7841], ["O", 0.4976, 0.033, 0.6083], ["O", 0.6694, 0.5847, 0.776], ["Ge", 0.5174, 0.1787, 0.7878], ["O", 0.1581, 0.8184, 0.6077], ["O", 0.4534, 0.6442, 0.7613], ["Ge", 0.4277, 0.7224, 0.7317], ["O", 0.1944, 0.1186, 0.7485], ["O", 0.6688, 0.3557, 0.9649], ["O", 0.363, 0.664, 0.6083], ["O", 0.8465, 0.6608, 0.9664], ["O", 0.3496, 0.1838, 0.6108], ["O", 0.8235, 0.1569, 0.6086], ["Ge", 0.2536, 0.23, 0.7802], ["Ga", 0.5089, 0.048, 0.729], ["O", 0.809, 0.3644, 0.86], ["Ge", 0.783, 0.9097, 0.8498], ["Ga", 0.0454, 0.6111, 0.7721], ["Ge", 0.5251, 0.9502, 0.668], ["O", 0.8783, 0.8229, 0.7455], ["O", 0.9706, 0.7968, 0.9162], ["Ge", 0.1594, 0.8246, 0.6819], ["O", 0.4584, 0.5714, 0.8132], ["O", 0.1303, 0.8302, 0.7681], ["Ga", 0.8208, 0.0048, 0.6265], ["O", 0.0054, 0.526, 0.6092], ["O", 0.6375, 0.7823, 0.8698], ["Ge", 0.5124, 0.7778, 0.8932], ["O", 0.3793, 0.0121, 0.8029], ["O", 0.3966, 0.8621, 0.7397], ["O", 0.8595, 0.4911, 0.9182], ["O", 0.6197, 0.03, 0.701], ["Ge", 0.4802, 0.51, 0.9301], ["O", 0.9738, 0.9979, 0.6101], ["O", 0.1564, 0.6102, 0.9134], ["O", 0.2533, 0.6363, 0.8166], ["Ge", 0.6408, 0.631, 0.8094], ["Ge", 0.2082, 0.3161, 0.6385], ["Ge", 0.5055, 0.6681, 0.6296], ["Ge", 0.2233, 0.2121, 0.9427], ["Ge", 0.5117, 0.1922, 0.6259], ["O", 0.0561, 0.8289, 0.6541], ["Ge", 0.0007, 0.4588, 0.9262], ["O", 0.9579, 0.2997, 0.9085], ["O", 0.547, 0.3459, 0.6528], ["O", 0.1553, 0.0829, 0.803], ["Ge", 0.2599, 0.5953, 0.6721], ["O", 0.352, 0.9071, 0.6827], ["O", 0.1616, 0.9656, 0.7056], ["Ga", 0.9348, 0.5079, 0.6877], ["O", 0.3258, 0.4896, 0.6519], ["O", 0.6922, 0.5734, 0.7136], ["O", 0.7188, 0.5523, 0.8321], ["O", 0.0616, 0.8116, 0.8199], ["Ga", 0.696, 0.5194, 0.6352], ["O", 0.8227, 0.1483, 0.9645], ["O", 0.4975, 0.5093, 0.9663], ["O", 0.0063, 0.4834, 0.9636], ["Ge", 0.9704, 0.95, 0.9042], ["O", 0.066, 0.6489, 0.8621], ["O", 0.3548, 0.3373, 0.9202], ["Ge", 0.7832, 0.6336, 0.7473]]}, "definitions": "The barrier for holes is the channel's valence edge less the insulator's, and that for electrons is the insulator's conduction edge less the channel's. By our own rule, the glass's valence edge passes over one filled level for every 20 anions, which in oxides usually puts it 0.2 to 0.7 eV under the highest, and with nitrogen can put it further. Its conduction edge passes over up to as many empty levels that are spread over fewer than ten atoms.", "run_times": ["r²SCAN and HSE06 on the channel's crystal (8 atoms): 8 s on 16 vCPUs (Intel Xeon).", "melt, quench and vibrations of the glass with PET-MAD, 6 runs (114 atoms): 1,743 to 1,894 s each on 4 vCPUs (AMD EPYC).", "r²SCAN relaxation of the glass in the DFT code, 6 runs (114 atoms): 150 to 1,273 s each on 16 vCPUs (Intel Xeon).", "levels of the glass in the DFT code, once with HSE06 and twice with dielectric-dependent PBE0, 6 runs (114 atoms): 797 to 2,028 s each on 16 vCPUs (AMD EPYC, Intel Xeon).", "melt and quench of the insulator on the channel with PET-MAD, 10 runs (294 atoms): 966 to 7,443 s each on 16 vCPUs (AMD EPYC, Intel Xeon).", "r²SCAN relaxation of the stack in the DFT code, 10 runs (390 atoms): 240 to 1,177 s each on 16 vCPUs (Intel Xeon)."]}